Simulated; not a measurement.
{"formula": "VMnCAs", "space_group": "P-3m1", "property": "electric field gradients and quadrupole couplings", "method": {"name": "r²SCAN", "program": "dft", "known_error": "In our tests on 74 crystals, none a known magnet or with a U, 83 quadrupole couplings lay typically 10% from the measured ones, but small ones can be far off, and in four salts with nearly degenerate d orbitals Fe's Mössbauer splittings were mostly 1.6 to 3 times too large."}, "notes": ["The gradients are for atoms at rest. Vzz is the tensor's principal value of largest size. A coupling is the size of eQVzz/h, for the isotope's tabulated quadrupole moment Q (Stone, IAEA, INDC(NDS)-0833, 2021). A site's number counts its element's sites in the structure's order.", "The gradients are those of the magnetic state, whose order, uneven filling of the orbitals or slight distortion can give a site a gradient or an asymmetry that the structure's symmetry forbids. Where it makes a site's atoms differ, the largest is given. An NQR line leaves out the hyperfine field of that order, which would split it.", "The remaining notes are on the crystal's structure and ground state.", "r²SCAN can give a metal moments that are too large, or that the real one lacks, and can choose the wrong order."], "caution": "Some of these results are doubtful; see the notes after them.", "values": {"sites": {"V": {"Vzz_1e21_V_per_m2": 0.16, "asymmetry": 0.87, "isotope": "51V", "quadrupole_coupling_size_MHz": 0.199, "highest_NQR_line_MHz": 0.039}, "Mn": {"Vzz_1e21_V_per_m2": -1.28, "asymmetry": 0.44, "isotope": "55Mn", "quadrupole_coupling_size_MHz": 10.2, "highest_NQR_line_MHz": 2.97}, "C1": {"Vzz_1e21_V_per_m2": 0.32, "asymmetry": 0.2}, "C2": {"Vzz_1e21_V_per_m2": -0.54, "asymmetry": 0.41}, "As": {"Vzz_1e21_V_per_m2": -9.85, "asymmetry": 0.32, "Vzz_axis": "along c", "isotope": "75As", "quadrupole_coupling_size_MHz": 74.1, "highest_NQR_line_MHz": 37.7}}}, "structure": {"cell": {"a": 3.105, "c": 11.349}, "sites": [["V", "2d", "1/3", "2/3", 0.0921], ["Mn", "2d", "1/3", "2/3", 0.4076], ["C", "1a", 0, 0, 0], ["C", "1b", 0, 0, 0.5], ["As", "2d", "1/3", "2/3", 0.7506]], "relaxed_in": "r²SCAN", "starting_structure": "a calculated one from the Open Quantum Materials Database"}, "ground_state": {"method": "r²SCAN", "program": "dft", "energy_above_hull_meV_per_atom": 192, "magnetic_order": "antiferromagnetic"}, "notes_on_the_results": {"notes": ["By Löwdin's projections, As's p orbital along the axis of Vzz holds 1.35 electrons, and the two across it 1.19 each on average. These counts move charge from anions to cations, so they compare only between sites with like neighbours, and to about 0.03 electron. In our tests an imbalance of under 0.2 electron followed the gradient poorly.", "At V, Mn, C1 and C2, a coarser mesh of k-points may change the gradient by up to a quarter, or by 0.04 × 10²¹ V/m² where it is small.", "Where the asymmetry is near 1, Vzz's sign and axis say little.", "The remaining notes are on the crystal's structure and ground state.", "In its magnetic order, a distortion shifts atoms by up to 0.01 Å, which is averaged out in the structure that is given."]}, "run_times": {"this_property": ["r²SCAN single point with electric field gradients, 2 runs (16 atoms, spin-polarised): 53 s (512 k-points) and 72 s (1,152 k-points) on 16 vCPUs (AMD EPYC).", "r²SCAN single point (16 atoms, 576 k-points, spin-polarised): 82 s on 16 vCPUs (Intel Xeon).", "Together these used 55 vCPU-minutes."]}}